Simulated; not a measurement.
{"formula": "ZnCo(PO4)(OH)", "space_group": "P-1", "property": "phonon spectrum", "method": {"name": "harmonic phonons by finite displacements in r²SCAN+U", "program": "The DFT code for the forces and phonopy 4.13 for the interpolation, with our own scripts for the force constants and sums", "known_error": "In our tests of r²SCAN on magnetic insulators, mostly with a U, the highest optical frequency at Γ, without any longitudinal shift, was typically 1% from the measured one and at worst 35% (17 crystals), and the entropy, which lacks the spins' part, up to 22% too low (4)."}, "notes": ["The force constants are from frozen waves at 8 distinct wavevectors, on a superlattice that is at least 10 Å across.", "The LO–TO splitting is from Born charges and ε∞ found by perturbation theory with PBEsol+U, on the crystal as relaxed in PBEsol+U, with a U of 3.32 eV on Co, so the longitudinal modes and the highest frequency are less sure than the rest.", "The optical frequencies at Γ are without the shift of the longitudinal modes.", "The sums over the modes are given whether or not the crystal survives to each temperature, and leave out anharmonicity, thermal expansion and the spins' part.", "An instability between the calculated wavevectors could be missed, as could a weak one to a uniform strain.", "The Debye temperature is that of a Debye spectrum with the same mean frequency, and can lie far from the usual one, which rests on the sound waves.", "The dispersion's lines are in the reciprocal axes of the conventional cell, and run from Γ up to the wave that doubles the primitive cell. A point with * is interpolated, which is least sure for the lowest branches, and can make a real mode imaginary. At ζ = 0 the longitudinal modes have their shift for that direction.", "Wavevectors q are in the reciprocal axes of the conventional cell.", "The remaining notes are on the crystal's structure and ground state.", "In our tests on oxides, the gap in r²SCAN with a U missed measured ones by 0.5 eV on average, and was about as often too wide as too narrow.", "r²SCAN+U can choose the wrong magnetic order, or give one to a crystal that really has none."], "values": {"has_imaginary_modes": false, "highest_frequency_cm-1": 3623, "optical_frequencies_at_gamma_cm-1": [87, 96, 99, 101, 114, 130, 156, 160, 174, 180, 189, 201, 215, 240, 245, 257, 265, 291, 297, 307, 318, 336, 353, 383, 409, 434, 456, 461, 472, 527, 541, 547, 564, 584, 589, 612, 613, 754, 754, 934, 976, 983, 991, 1001, 1015, 1018, 1049, 1057, 1093, 3591, 3591], "highest_longitudinal_frequency_at_gamma_cm-1": 3623, "frequencies_at_zone_boundary_cm-1": {"q = (0, 0, 1/2)": [37, 57, 65, 81, 88, 99, 107, 127, 134, 139, 157, 177, 179, 187, 205, 223, 231, 249, 262, 264, 303, 315, 317, 321, 330, 355, 384, 426, 438, 448, 457, 472, 529, 537, 561, 569, 586, 589, 613, 620, 744, 764, 954, 977, 990, 998, 1009, 1012, 1019, 1049, 1092, 1113, 3591, 3592], "q = (1/2, 0, 1/2)": [55, 57, 71, 88, 101, 124, 132, 153, 153, 166, 174, 184, 194, 197, 220, 222, 246, 252, 254, 264, 285, 291, 296, 313, 353, 362, 367, 424, 425, 445, 470, 483, 533, 534, 555, 563, 585, 595, 607, 626, 743, 761, 938, 972, 983, 988, 1003, 1014, 1041, 1060, 1067, 1155, 3595, 3607], "q = (1/2, 0, 0)": [67, 74, 89, 96, 103, 129, 136, 138, 153, 154, 169, 198, 200, 206, 210, 225, 244, 249, 250, 260, 280, 286, 297, 312, 356, 359, 376, 414, 429, 442, 474, 482, 536, 541, 542, 567, 580, 596, 617, 622, 750, 754, 931, 978, 989, 997, 1001, 1004, 1039, 1052, 1071, 1157, 3598, 3605], "q = (0, 1/2, 0)": [72, 73, 78, 83, 88, 99, 113, 131, 145, 165, 168, 185, 202, 203, 203, 207, 234, 242, 259, 262, 277, 281, 329, 333, 346, 356, 396, 405, 439, 442, 466, 471, 533, 540, 548, 563, 582, 589, 623, 627, 763, 776, 949, 971, 983, 990, 1020, 1030, 1033, 1045, 1066, 1111, 3592, 3592], "q = (0, 1/2, 1/2)": [76, 78, 82, 82, 110, 110, 121, 129, 142, 144, 168, 173, 197, 199, 210, 220, 239, 248, 254, 256, 282, 289, 332, 338, 346, 347, 399, 402, 429, 444, 466, 468, 536, 538, 555, 560, 577, 597, 614, 633, 767, 768, 938, 975, 984, 993, 1008, 1028, 1034, 1050, 1091, 1096, 3590, 3594], "q = (1/2, 1/2, 1/2)": [80, 90, 95, 106, 123, 126, 137, 152, 161, 162, 176, 178, 184, 194, 220, 229, 234, 242, 257, 261, 288, 302, 308, 308, 362, 368, 394, 395, 420, 439, 491, 492, 529, 535, 557, 557, 586, 592, 611, 621, 761, 761, 931, 970, 983, 987, 1000, 1019, 1059, 1066, 1093, 1096, 3595, 3596], "q = (1/2, 1/2, 0)": [91, 91, 108, 113, 120, 130, 143, 145, 160, 171, 174, 179, 189, 199, 216, 232, 233, 237, 265, 270, 272, 282, 309, 311, 361, 371, 395, 395, 423, 434, 487, 497, 533, 533, 551, 564, 586, 589, 613, 620, 753, 766, 939, 968, 991, 993, 996, 1017, 1048, 1072, 1093, 1095, 3595, 3596]}, "dispersion_cm-1": {"(ζ, 0, 0)": {"ζ = 0": [0, 0, 0, 87, 97, 99, 101, 114, 130, 157, 160, 174, 180, 191, 201, 215, 240, 245, 257, 286, 296, 307, 312, 325, 336, 361, 383, 409, 434, 456, 461, 473, 527, 547, 547, 564, 585, 589, 613, 626, 754, 757, 934, 976, 991, 998, 1001, 1015, 1018, 1056, 1093, 1134, 3591, 3614], "ζ = 1/4*": [38, 43, 79, 91, 96, 122, 131, 135, 154, 157, 163, 167, 183, 195, 205, 221, 238, 242, 253, 279, 287, 294, 313, 317, 345, 360, 380, 411, 434, 449, 467, 477, 531, 544, 545, 566, 584, 592, 615, 624, 752, 755, 932, 978, 992, 993, 1001, 1011, 1034, 1052, 1078, 1148, 3594, 3610], "ζ = 1/2": [67, 74, 89, 96, 103, 129, 136, 138, 153, 154, 169, 198, 200, 206, 210, 225, 244, 249, 250, 260, 280, 286, 297, 312, 356, 359, 376, 414, 429, 442, 474, 482, 536, 541, 542, 567, 580, 596, 617, 622, 750, 754, 931, 978, 989, 997, 1001, 1004, 1039, 1052, 1071, 1157, 3598, 3605]}, "(0, ζ, 0)": {"ζ = 0": [0, 0, 0, 87, 97, 99, 101, 114, 130, 157, 160, 176, 180, 190, 201, 217, 240, 255, 257, 269, 294, 301, 307, 336, 339, 365, 383, 414, 434, 456, 461, 473, 527, 541, 548, 564, 589, 590, 613, 631, 754, 778, 946, 976, 983, 991, 1015, 1017, 1018, 1050, 1093, 1099, 3591, 3595], "ζ = 1/4*": [38, 46, 78, 85, 96, 101, 115, 120, 128, 155, 168, 176, 184, 196, 204, 219, 235, 255, 259, 267, 278, 289, 322, 333, 344, 362, 388, 410, 435, 454, 461, 472, 529, 541, 548, 564, 585, 590, 617, 630, 758, 777, 947, 973, 983, 992, 1017, 1022, 1028, 1047, 1080, 1105, 3591, 3594], "ζ = 1/2": [72, 73, 78, 83, 88, 99, 113, 131, 145, 165, 168, 185, 202, 203, 203, 207, 234, 242, 259, 262, 277, 281, 329, 333, 346, 356, 396, 405, 439, 442, 466, 471, 533, 540, 548, 563, 582, 589, 623, 627, 763, 776, 949, 971, 983, 990, 1020, 1030, 1033, 1045, 1066, 1111, 3592, 3592]}, "(0, 0, ζ)": {"ζ = 0": [0, 0, 0, 87, 96, 101, 101, 114, 130, 160, 161, 180, 181, 195, 201, 217, 240, 249, 257, 266, 292, 307, 318, 326, 336, 354, 383, 422, 434, 456, 461, 473, 527, 542, 561, 564, 585, 589, 613, 618, 754, 754, 954, 976, 991, 995, 1006, 1015, 1018, 1049, 1093, 1107, 3591, 3593], "ζ = 1/4*": [24, 33, 51, 85, 91, 98, 103, 121, 130, 155, 164, 170, 185, 191, 204, 216, 238, 248, 259, 265, 297, 310, 318, 323, 335, 354, 383, 424, 435, 453, 459, 472, 528, 539, 561, 567, 585, 589, 613, 619, 747, 761, 953, 977, 990, 997, 1007, 1014, 1018, 1049, 1092, 1111, 3591, 3593], "ζ = 1/2": [37, 57, 65, 81, 88, 99, 107, 127, 134, 139, 157, 177, 179, 187, 205, 223, 231, 249, 262, 264, 303, 315, 317, 321, 330, 355, 384, 426, 438, 448, 457, 472, 529, 537, 561, 569, 586, 589, 613, 620, 744, 764, 954, 977, 990, 998, 1009, 1012, 1019, 1049, 1092, 1113, 3591, 3592]}}, "density_of_states": {"bin_width_cm-1": 200, "percent_of_modes": [25, 25, 20, 7, 8, 11, 0, 0, 0, 0, 0, 0, 0, 0, 0, 0, 0, 3, 1]}, "mean_frequency_cm-1": 580, "mean_frequency_by_element_cm-1": {"Zn": 182, "Co": 208, "H": 1691, "P": 643, "O": 499}, "debye_temperature_of_the_mean_frequency_K": 1113, "widest_gap_cm-1": 2433, "branch_groups": [{"branches": 32, "range_cm-1": [0, 497], "kinetic_energy_percent": {"O": 56, "Co": 19, "Zn": 18}}, {"branches": 4, "range_cm-1": [527, 569], "kinetic_energy_percent": {"O": 75, "P": 15}}, {"branches": 2, "range_cm-1": [577, 598], "kinetic_energy_percent": {"O": 74, "P": 23}}, {"branches": 2, "range_cm-1": [607, 639], "kinetic_energy_percent": {"O": 74, "P": 19}}, {"branches": 2, "range_cm-1": [743, 779], "kinetic_energy_percent": {"H": 84, "O": 15}}, {"branches": 10, "range_cm-1": [931, 1157], "kinetic_energy_percent": {"O": 57, "P": 24, "H": 19}}, {"branches": 2, "range_cm-1": [3590, 3623], "kinetic_energy_percent": {"H": 94}}], "zero_point_energy_meV_per_atom": 107.9, "vibrational_free_energy_meV_per_atom": {"50 K": 108, "100 K": 106, "200 K": 98, "298 K": 84, "600 K": 9, "1000 K": -140}, "vibrational_entropy_J_per_K_mol_atoms": {"50 K": 1.2, "100 K": 4.4, "200 K": 11.0, "298 K": 16.8, "600 K": 29.9, "1000 K": 41.2}, "isochoric_heat_capacity_J_per_K_mol_atoms": {"50 K": 2.6, "100 K": 6.8, "200 K": 12.6, "298 K": 16.1, "600 K": 21.0, "1000 K": 22.9}, "isochoric_specific_heat_at_298_K_J_per_g_K": 0.614, "mean_on_site_force_constant_N_per_m": {"Zn": 191, "Co": 190, "H": 270, "P": 997, "O": 356}, "rms_displacement_along_one_axis_at_298_K_Å": {"Zn": 0.1, "Co": 0.087, "H": 0.162, "P": 0.078, "O": 0.102}, "rms_displacement_along_one_axis_at_0_K_Å": {"Zn": 0.045, "Co": 0.043, "H": 0.134, "P": 0.04, "O": 0.059}, "rms_displacement_by_axis_at_298_K_Å": {"Zn": {"a": 0.102, "b": 0.092, "c": 0.108}, "Co": {"a": 0.085, "b": 0.072, "c": 0.103}, "H": {"a": 0.129, "b": 0.193, "c": 0.148}, "P": {"a": 0.074, "b": 0.073, "c": 0.086}, "O": {"a": 0.101, "b": 0.093, "c": 0.112}}}, "structure": {"cell": {"a": 5.27, "b": 5.581, "c": 7.371, "alpha": 94.79, "beta": 100.01, "gamma": 92.91}, "sites": [["Zn", "2i", 0.3878, 0.292, 0.3655], ["Co", "1a", 0, 0, 0], ["Co", "1c", 0, 0.5, 0], ["H", "2i", 0.0922, 0.7573, 0.7196], ["P", "2i", 0.4444, 0.2019, 0.7821], ["O", "2i", 0.0523, 0.2742, 0.2179], ["O", "2i", 0.2577, 0.2501, 0.9163], ["O", "2i", 0.2737, 0.774, 0.1168], ["O", "2i", 0.379, 0.9494, 0.6784], ["O", "2i", 0.4122, 0.3902, 0.6356]], "relaxed_in": "r²SCAN+U (U = 2.3 eV on Co)", "starting_structure": "a calculated one from the Materials Project"}, "ground_state": {"method": "r²SCAN+U", "program": "dft", "energy_above_hull_meV_per_atom": 0, "magnetic_order": "antiferromagnetic"}, "notes_on_the_results": {"notes": ["The zone's boundary is listed only where a wave doubles the cell. The softest mode there has 35% of its kinetic energy on O, 29% on Co, 22% on Zn and 14% on P, and moves the atoms mostly along a. O moves furthest.", "The forces are those of its calculated antiferromagnetic order at 0 K."]}, "run_times": {"this_property": ["r²SCAN+U single point, 259 runs (spin-polarised): from 17 s (36 atoms, 24 k-points) to 84 s (72 atoms, 12 k-points) on 16 vCPUs, summing to 3.8 h.", "PBEsol+U single point, 3 runs (36 atoms, spin-polarised): from 12 s (24 k-points) to 33 s (105 k-points) on 16 vCPUs (AMD EPYC), summing to 60 s.", "PBEsol+U search for the lowest filling of the orbitals (36 atoms, 8 k-points, spin-polarised, light settings): 27 s on 4 vCPUs (AMD EPYC).", "PBEsol+U relaxation (36 atoms, 24 k-points, spin-polarised, 7 steps): 25 s on 16 vCPUs (AMD EPYC).", "PBEsol+U single point with band energies, 2 runs (36 atoms, 105 k-points, spin-polarised): 56 s (bands at 83 k-points) and 65 s (bands at 107 k-points) on 16 vCPUs (AMD EPYC).", "PBEsol+U DFPT permittivity and Born charges with their ground state (36 atoms, 40 k-points, further k-points of its own for the field's response, spin-polarised): 4.0 min on 16 vCPUs (AMD EPYC).", "phonopy, phonon spectrum and thermal properties from given force constants (18 atoms): 8 s on 4 vCPUs (AMD EPYC).", "phonopy, phonon density of states from given force constants (18 atoms): 4 s on 4 vCPUs (AMD EPYC).", "phonopy, phonon dispersion from given force constants (18 atoms): 1 s on 4 vCPUs (AMD EPYC).", "Together these used 62 vCPU-hours."]}}